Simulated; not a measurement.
{"formula": "AgGaTeSe", "space_group": "Cc", "property": "self-trapping of a carrier as a small polaron", "of": {"carrier": "hole"}, "method": {"name": "r²SCAN+rVV10 supercell at one k-point, searched from several distortions in PBEsol, with the carrier's self-interaction avoided by taking its energy from an orbital of the distorted, neutral cell and its forces from a run with a twentieth of it", "program": "VASP 6.6.1, with our DFT code for the permittivities", "known_error": "In 34 cases in oxides and halides, of which only three were free holes, it agreed with measurement on whether a carrier traps itself."}, "notes": ["A starting distortion around a single atom was calculated for Te, Ag and Se, and for no other element.", "The values leave out spin–orbit coupling.", "The remaining notes are on the crystal's structure and ground state.", "r²SCAN+rVV10 puts Cu's and Ag's filled d levels too high, so such a compound's gap is typically 0.6 to 1.1 eV too narrow, and can close."], "structure": {"cell": {"a": 8.706, "b": 8.704, "c": 7.113, "beta": 126.12}, "sites": [["Ag", "4a", 0, 0.135, 0], ["Ga", "4a", 0.0229, 0.3848, 0.4991], ["Te", "4a", 0.152, 0.1351, 0.7505], ["Se", "4a", 0.1268, 0.3899, 0.2485]], "relaxed_in": "r²SCAN+rVV10", "starting_structure": "a calculated one from the Open Quantum Materials Database"}, "values": {"trapping_energy_eV": 0.0}, "ground_state": {"method": "r²SCAN+rVV10", "program": "our DFT code", "energy_above_hull_meV_per_atom": 12, "magnetic_order": "none"}, "notes_on_the_results": {"notes": ["The supercell has 48 atoms, and its images lie 11.2 Å apart. In that cell, at one mean-value k-point, away from Γ, VASP relaxed six starting distortions with PBEsol, in which none bound the hole, and then the likeliest of them with r²SCAN+rVV10. In r²SCAN+rVV10, at that k-point, the undistorted cell's highest filled orbital is 35% on Ag, 32% on Te, 26% on Se and 7% on Ga, counting only what lies within spheres about the atoms.", "No self-trapped hole was found. From the likeliest starting structure it spread too far to count as localised in both functionals, even when the forces that it exerts on the atoms were artificially increased. So the trapping energy is given as 0. A large polaron, wider than the cell, isn't ruled out."]}, "run_times": {"this_property": ["Our DFT code, r²SCAN single point, 2 runs (8 atoms): 15 s (48 k-points) and 31 s (180 k-points) on 4 vCPUs (AMD EPYC).", "Our DFT code, r²SCAN single point with band energies (8 atoms, 5×5×5 k-mesh, bands at 171 k-points): 18 s on 16 vCPUs (AMD EPYC).", "Our DFT code, r²SCAN single point with band energies (8 atoms, 5×5×5 k-mesh, bands at 5 k-points): 20 s on 4 vCPUs (AMD EPYC).", "Our DFT code, r²SCAN DFPT Γ-point phonons, permittivity and Born charges with their ground state (8 atoms, 5×5×5 k-mesh, 294-point k-mesh for the density and further k-points of its own for the field's response): 3.2 min on 16 vCPUs (AMD EPYC)."]}}